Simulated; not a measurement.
{"formula": "LaAuSn", "space_group": "P6_3mc", "property": "Seebeck coefficient against doping and temperature", "of": {"carriers": "electrons"}, "method": {"name": "Boltzmann equation at a constant relaxation time, on r²SCAN's bands with spin–orbit coupling", "program": "The DFT code and BoltzTraP2 26.3.1", "known_error": "In our tests on six undoped semimetals at 300 K, it had the wrong sign in four, and missed the measured coefficients by 9 to 177 μV/K. In later tests with the DFT code on ScAs and WSi₂, whose bands overlap by over 1 eV, it had the right signs, and missed their small coefficients by up to 7 μV/K. Our only test on a doped crystal whose bands overlap by over 0.1 eV in r²SCAN was Cu₃SbSe₄, which is really a semiconductor, and there it missed measured coefficients by up to 340 μV/K. Our checks add no k-points between the lines that a note describes, so a value can occasionally be off by several times what they show, above all where many bands cross near an edge, as in a supercell."}, "notes": ["Each mass is that of one parabolic band with as many electrons and the same conductivity or Seebeck coefficient. Those are of the electrons alone, and count the undoped crystal's own among them.", "The values without an axis are for grains of all orientations side by side.", "While one sign of carrier conducts, the coefficient depends on how the relaxation time changes with energy, and not on its length. The second set of values has scattering in proportion to the density of states, which in doped crystals missed measurements by more, nearly always falling short, and sometimes had the wrong sign. Among undoped semimetals it had the measured sign in CoSi, NbP, NbAs, TaAs and ScAs, but on r²SCAN's bands not in Fe₂VAl.", "Doping only moves the Fermi level in the static crystal's bands, which is crude at 10²¹ per cm³. Phonon drag and polarons are left out, and whether the crystal can be so doped or so heated isn't calculated."], "caution": "Some of these results are doubtful; see the notes after them.", "values": {"net_doping_per_cm3": [1e+18, 1e+19, 1e+20, 1e+21], "seebeck_coefficient_microvolt_per_K": {"300 K": [-23, -26, -49, -82], "600 K": [-15, -18, -40, -103], "900 K": [5, 3, -13, -97]}, "seebeck_coefficient_with_scattering_by_density_of_states_microvolt_per_K": {"300 K": [54, 58, 87, 82], "600 K": [21, 22, 35, 93], "900 K": [28, 28, 33, 72]}, "seebeck_coefficient_by_axis_microvolt_per_K": {"a": {"300 K": [-12, -14, -33, -70], "600 K": [-6, -7, -24, -81], "900 K": [16, 15, 2, -72]}, "c": {"300 K": [-81, -87, -123, -111], "600 K": [-52, -56, -95, -148], "900 K": [-29, -31, -57, -147]}}, "conductivity_over_relaxation_time_1e18_per_ohm_m_s": {"300 K": [13, 13, 14, 31], "600 K": [18, 18, 18, 32], "900 K": [24, 24, 24, 33]}, "conductivity_over_relaxation_time_by_axis_1e18_per_ohm_m_s": {"a": {"300 K": [17, 17, 17, 32], "600 K": [21, 21, 21, 33], "900 K": [27, 27, 27, 33]}, "c": {"300 K": [6.2, 6.4, 7.9, 28], "600 K": [11, 11, 12, 30], "900 K": [18, 18, 18, 33]}}, "undoped_seebeck_coefficient_microvolt_per_K": {"300 K": -23, "600 K": -15, "900 K": 5}, "undoped_seebeck_coefficient_with_scattering_by_density_of_states_microvolt_per_K": {"300 K": 54, "600 K": 21, "900 K": 28}, "undoped_seebeck_coefficient_by_axis_microvolt_per_K": {"a": {"300 K": -12, "600 K": -5, "900 K": 16}, "c": {"300 K": -81, "600 K": -51, "900 K": -28}}, "undoped_conductivity_over_relaxation_time_1e18_per_ohm_m_s": {"300 K": 13, "600 K": 18, "900 K": 24}, "undoped_conductivity_over_relaxation_time_by_axis_1e18_per_ohm_m_s": {"a": {"300 K": 17, "600 K": 21, "900 K": 27}, "c": {"300 K": 6.2, "600 K": 11, "900 K": 18}}, "undoped_carriers_of_each_sign_per_cm3": {"300 K": 9.1e+19, "600 K": 1.6e+20, "900 K": 2.6e+20}, "fermi_level_above_the_conduction_band_bottom_eV": {"300 K": [-0.02, -0.02, 0.0, 0.07], "600 K": [-0.07, -0.07, -0.05, 0.05], "900 K": [-0.11, -0.11, -0.09, 0.02]}, "conductivity_mass_in_electron_masses": {"300 K": [1.2, 1.2, 1.2, 1.2], "600 K": [1.2, 1.2, 1.2, 1.2], "900 K": [1.3, 1.3, 1.3, 1.3]}, "seebeck_mass_in_electron_masses": {"300 K": [5.0, 5.0, 5.1, 4.5], "600 K": [4.0, 4.0, 4.0, 3.6], "900 K": [3.3, 3.3, 3.3, 3.1]}, "highest_power_factor_over_relaxation_time_1e10_W_per_m_K2_s": {"300 K": 21, "600 K": 34, "900 K": 31}, "doping_at_that_power_factor_per_cm3": {"300 K": 1e+21, "600 K": 1e+21, "900 K": 1e+21}, "seebeck_coefficient_at_that_power_factor_microvolt_per_K": {"300 K": -82, "600 K": -103, "900 K": -97}, "overlap_of_these_bands_eV": 0.21}, "structure": {"cell": {"a": 4.759, "c": 8.074}, "sites": [["La", "2a", 0, 0, 0], ["Au", "2b", "1/3", "2/3", 0.2037], ["Sn", "2b", "1/3", "2/3", 0.7754]], "relaxed_in": "r²SCAN", "starting_structure": "a calculated one from the Materials Project"}, "ground_state": {"method": "r²SCAN", "program": "dft", "energy_above_hull_meV_per_atom": 0, "magnetic_order": "none"}, "notes_on_the_results": {"notes": ["The undoped crystal's own electrons and holes change the coefficient by 10 μV/K or more up to 10²¹ per cm³ at 300 K, up to 10²¹ at 600 K and up to 10²¹ at 900 K, and the second set's often at heavier doping and lower temperature too. Those values, of which some even have their sign reversed, hang on the overlap, and on giving electrons and holes the same relaxation time. r²SCAN can close a real gap.", "The bands have an overlap of 0.21 eV, against an overlap of 0.17 eV without spin–orbit coupling. A narrow gap or an overlap can change much with the method, and these results with it. r²SCAN puts empty f bands too low and filled ones too high, so these results would be unreliable if the narrow f bands of La lay near a band edge, which this calculation doesn't tell.", "Within 0.3 eV of their bottom, the conduction bands have minima at a point near k = (0.09, 0.09, 0) (one valley, with one spin), at a point near k = (0.01, 0.01, 0.04) (one valley, with one spin, 0.17 eV higher), at a point near k = (0, 0, 0.15) (2 valleys, shared by 3 bands of one spin, 0.17 eV higher), at a point near k = (0.47, 0, 0.12) (3 valleys, with one spin, 0.27 eV higher) and further off at other points. Here k is in the reciprocal axes of the conventional cell. Valleys with a barrier of under 15 meV between them count as one. Where the coupling parts the spins, a valley that is named for a point may lie beside it. Where two bands cross, the interpolation can make the crossing look like a valley.", "The sums count the calculated bands' states within 1.2 eV of the band edges, with BoltzTraP2's limit on the Fermi function's argument (fd._FD_XMAX) set to 60. For the second set, our script finds the mean squared velocity at each energy in bins of 0.005 meV, on up to eight randomly shifted k-meshes.", "BoltzTraP2 interpolated the bands from 731 k-points that symmetry leaves distinct, and misses further points near the edges by about 2 meV. The crystal's lattice planes lie up to 8.1 Å apart, so each k-point near a band edge was put on a line of 20 across the zone, at right angles to those planes. As a check, the sums were repeated with lines of half as many, and with a Fourier series that is smoother from one line to the next, and on a coarser mesh of the interpolated bands, each time with other random shifts. That changes the given tables of Seebeck coefficients and conductivities by 2% or less, with a coefficient's size taken as at least 86 μV/K and at most 500.", "If the real crystal has a gap, even HSE06 may leave it too narrow or closed, since the structure was relaxed without one, which can move the bonds that set it.", "The undoped values hang on the overlap, and the coefficient above all on the assumption that electrons and holes have the same relaxation time. At 300 and 600 K the two sets disagree even in its sign, so the bands alone don't settle it.", "The highest power factor is sought among the dopings of 10¹⁷ to 10²¹ per cm³ that give the coefficient the carriers' own sign, and leave the Fermi level within 0.5 eV of the overlap. At 300, 600 and 900 K it is still rising at one of those limits. At 300 and 900 K its coefficient is under 100 μV/K in size, so the carriers' own conduction of heat would leave a poor thermoelectric.", "The remaining notes are on the crystal's structure and ground state.", "The ground state's bands, in r²SCAN, touch or overlap only slightly, and that functional can close a real gap."]}, "run_times": {"this_property": ["r²SCAN+SOC single point with band energies, 4 runs (6 atoms, 405 k-points): from 23 s (bands at 42 k-points) to 40 s (bands at 171 k-points) on 16 vCPUs (AMD EPYC), summing to 2.0 min.", "r²SCAN+SOC single point with band energies, 2 runs (6 atoms, 405 k-points): 4.9 min (bands at 200 k-points) and 8.0 min (bands at 201 k-points) on 4 vCPUs (Intel Xeon).", "BoltzTraP2, band interpolation and Boltzmann transport, 4 runs (6 atoms, 26 bands): from 56 s to 2.5 min (both of those: 731 irreducible k-points) on 4 vCPUs, summing to 6.7 min.", "BoltzTraP2, band interpolation and search for valleys (6 atoms, 26 bands, 336 irreducible k-points): 22 s on 4 vCPUs (Intel Xeon).", "Together these used 1.9 vCPU-hours."]}}